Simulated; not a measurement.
{"material": "amorphous SiO₂/largely crystalline HfO₂ with an oxide layer of 50% Ce and 50% Ga", "family": "dipole layers between amorphous silica and largely crystalline hafnia", "design": {"dopant": "Ce", "codopant": "Ga", "share": 50}, "added_cations_1e14_per_cm2": {"Ce": 3.63, "Ga": 3.63}, "method": "Learned potentials made this structure. NEP89 quenched the two films, and PET-MAD relaxed them, and then, with every mass set to 25 u, melted the middle of the stack at 5000 K, held it at 3200 K for 4.5 ps, cooled it to 1400 K in 9 ps and then to 100 K, and relaxed it. r²SCAN at 500 eV (PAW, Γ point, dipole correction) then relaxed it for up to 12 steps, towards 0.12 eV/Å. Atoms tagged 0 stayed where the potentials put them, and those tagged 2 moved as one body. The undoped stacks' and crystalline oxides' values were calculated beforehand in the DFT code, with the same PAW files. A threshold shift is the vacuum step of a blank, which is the same stack with a layer of HfO₂, less this stack's.", "check_against_measurements": "This method missed its check: for six elements, differences between mean shifts were 0.32 V off, where 0.25 was allowed and predicting no change gives 0.44. That supports a large change's direction, and not its size. The other quantities are unchecked. No measured shift was compared for Ce. No measured shift was compared for Ga.", "limits": "There is no silicon channel, gate metal or fixed charge, and the layer was put at the interface by hand. The potentials have no explicit long-range electrostatics. PET-MAD's energies favour large dipoles more than r²SCAN's do, so it probably exaggerates differences between layers. The slab's free faces can set its gap. The melt's height is fixed by an assumed volume for each oxide, which the added thickness mostly repeats.", "note": "This is one small glass. Its step scatters from glass to glass by 0.6 to 1.2 V, depending on the layer, so only the mean of many is a prediction. A state's shares are as the DFT code divides it among the atoms, and another division would give other shares.", "zero_of_the_shifts": "The blank only adds HfO₂ to HfO₂, which should shift nothing, yet its vacuum step lies 0.26 ± 0.05 V from that of the stack with no layer, for an unknown cause. So the zero of these shifts is unsure by about that much, and those from the blank were mostly more negative than the measured ones. This layer's mean shift is negative from the blank and positive from the stack with no layer, so the calculation doesn't show which way it moves a threshold.", "threshold_shift_of_all_cells_V": {"mean": -0.253, "standard_error": 0.059, "cells": 126, "mean_from_the_stack_with_no_layer": 0.024}, "r2SCAN": {"vacuum_step_hafnia_less_silica_eV": -1.891, "slab_gap_eV": 1.448, "highest_filled_state_shares": {"Si": 0.02, "O": 0.95, "Hf": 0.0, "Ce": 0.0, "Ga": 0.03}, "lowest_empty_state_shares": {"Si": 0.0, "O": 0.04, "Hf": 0.0, "Ce": 0.96, "Ga": 0.0}, "threshold_shift_V": 0.025, "largest_force_left_eV_per_angstrom": 0.059, "dopants": {"Ce": {"effective_coordination_number": 5.38, "oxygen_bond_angstrom": 2.256, "share_of_its_oxygens_on_Si": 0.2, "share_of_its_oxygens_on_Hf": 0.8}, "Ga": {"effective_coordination_number": 4.06, "oxygen_bond_angstrom": 1.865, "share_of_its_oxygens_on_Si": 0.47, "share_of_its_oxygens_on_Hf": 0.59}}, "Si_O_Si_bridges": 39, "oxygens_on_one_Si": 18, "O_O_bonds": 0}, "structure_from_the_learned_potentials": {"cell_angstrom": [10.5, 10.5, 29.0], "elements": "Si O O O O Si O Si O O O O O O O O Si O O O O Si Si O Si Si Si Si O O O O O O O O O Si O O O Si Si O O O Si O Si Si Si Si O O Si O O O O O O O Si Si O O Si Si O Si O O O O O O O Hf O O O O O O Hf Hf Hf Hf Hf Hf Hf O O Hf Hf Hf Hf Hf Hf Hf Hf Hf Hf O O O O O Hf O O O Hf O O Hf O O O O O O O O O O O O O Hf O O Hf O O O O O Hf O O O O O Ce Ga Ce O O Ce O Ga O O O O O O O Ga O O Ce O Ga O", "tags": "0000011001100101111111111000100010000001101111100111010010010100111111102211121211121211122221211111122122122111212211122212221222112222111221121111111111111111111111", "positions_angstrom": [[9.438, 1.567, 7.273], [3.667, 6.087, 7.433], [10.252, 8.343, 5.653], [7.912, 2.169, 7.426], [0.241, 3.894, 8.554], [9.873, 0.134, 9.879], [3.868, 8.344, 13.562], [0.986, 3.529, 7.181], [6.335, 0.138, 7.188], [1.838, 7.609, 11.377], [8.217, 0.218, 9.936], [3.45, 8.221, 8.956], [4.907, 9.695, 5.296], [10.192, 3.196, 12.473], [9.073, 8.654, 8.152], [0.479, 8.718, 18.05], [5.128, 1.074, 15.09], [5.901, 0.768, 11.306], [0.813, 5.374, 10.682], [5.518, 8.29, 20.198], [10.16, 8.997, 10.15], [6.366, 7.187, 10.672], [7.57, 0.761, 11.3], [3.841, 1.467, 9.919], [10.165, 4.964, 9.638], [6.342, 1.71, 7.543], [2.511, 9.424, 8.366], [1.383, 8.343, 5.856], [1.217, 6.029, 13.334], [2.467, 2.821, 7.303], [5.47, 8.047, 7.236], [5.261, 2.635, 6.727], [1.924, 1.922, 11.522], [9.355, 0.16, 6.493], [1.267, 4.969, 6.507], [10.402, 2.577, 6.417], [9.43, 6.233, 8.893], [3.481, 10.419, 5.708], [10.253, 1.352, 8.667], [1.872, 10.377, 9.536], [5.508, 6.676, 9.369], [2.72, 5.62, 6.186], [2.656, 0.748, 10.69], [8.934, 4.348, 10.487], [6.108, 2.118, 9.096], [5.694, 8.474, 11.408], [0.528, 1.794, 12.331], [7.583, 8.795, 5.908], [6.082, 9.27, 6.372], [5.238, 2.078, 10.434], [4.725, 5.669, 15.281], [9.204, 7.791, 9.466], [2.229, 6.995, 5.422], [10.281, 0.747, 11.338], [9.071, 9.065, 6.564], [2.196, 9.582, 5.137], [8.189, 1.881, 14.385], [1.453, 8.596, 7.462], [3.56, 4.339, 5.52], [7.866, 7.69, 10.327], [3.37, 10.364, 7.348], [1.344, 9.063, 14.259], [4.518, 7.212, 8.245], [3.714, 2.834, 6.206], [7.891, 2.297, 11.544], [5.663, 5.516, 19.719], [7.901, 0.3, 14.152], [1.802, 6.039, 11.813], [2.034, 0.013, 16.577], [8.707, 3.639, 11.898], [3.173, 10.134, 11.767], [3.457, 1.497, 5.277], [0.286, 9.64, 21.836], [3.79, 1.867, 22.044], [2.14, 5.831, 20.049], [3.842, 3.23, 18.088], [5.583, 3.099, 20.167], [7.289, 0.394, 23.425], [7.23, 2.4, 18.057], [7.285, 9.64, 21.838], [3.919, 0.389, 14.28], [0.278, 6.085, 18.438], [2.031, 3.288, 20.117], [5.537, 6.801, 23.856], [9.137, 2.034, 18.452], [3.788, 0.393, 23.423], [10.02, 2.701, 15.058], [7.296, 9.321, 19.647], [3.965, 9.6, 19.714], [2.037, 8.232, 22.32], [9.038, 2.985, 22.34], [9.036, 4.359, 23.81], [2.039, 1.544, 23.86], [9.458, 5.34, 17.059], [5.538, 8.231, 22.32], [0.068, 9.672, 19.702], [0.504, 4.591, 19.821], [4.97, 9.72, 12.702], [6.913, 3.905, 14.712], [3.809, 4.577, 19.649], [5.351, 1.866, 18.453], [7.287, 5.651, 23.435], [3.787, 5.651, 23.434], [5.929, 5.022, 16.233], [9.037, 6.8, 23.856], [5.536, 9.605, 23.787], [7.987, 5.317, 18.453], [2.035, 4.359, 23.809], [5.538, 2.983, 22.341], [8.732, 0.183, 19.16], [0.476, 4.416, 15.654], [2.037, 8.65, 20.116], [0.287, 5.65, 23.433], [5.512, 2.542, 14.668], [3.785, 4.391, 21.855], [0.288, 0.394, 23.424], [0.544, 1.059, 19.188], [3.296, 4.977, 15.309], [3.4, 0.865, 19.046], [0.286, 4.392, 21.854], [5.537, 4.359, 23.809], [7.288, 4.393, 21.854], [4.976, 0.825, 16.662], [0.288, 1.869, 22.045], [9.04, 9.604, 23.788], [2.036, 6.8, 23.854], [8.494, 3.908, 15.939], [3.788, 7.115, 22.039], [0.286, 7.114, 22.037], [9.038, 8.23, 22.321], [10.103, 1.586, 16.649], [8.961, 3.323, 20.179], [2.039, 2.983, 22.34], [9.038, 1.543, 23.862], [7.287, 7.114, 22.038], [7.289, 1.869, 22.046], [0.053, 3.564, 18.157], [8.754, 9.855, 15.073], [2.03, 7.193, 18.441], [5.54, 1.544, 23.863], [2.038, 9.606, 23.789], [7.105, 8.356, 17.948], [9.053, 8.391, 20.253], [3.783, 9.639, 21.836], [1.96, 1.878, 17.824], [1.673, 5.707, 15.059], [3.309, 9.092, 15.754], [7.944, 10.347, 12.58], [3.699, 8.554, 18.023], [5.783, 6.765, 17.94], [5.179, 3.297, 11.406], [7.189, 4.326, 19.855], [4.79, 7.225, 15.788], [3.679, 5.96, 18.137], [5.438, 5.212, 13.868], [5.788, 0.206, 19.493], [8.021, 4.373, 13.13], [6.274, 0.016, 14.392], [1.81, 7.229, 16.266], [4.938, 4.979, 12.055], [6.401, 5.905, 11.581], [9.421, 6.979, 16.002], [10.427, 8.821, 15.885], [3.232, 5.339, 11.723], [2.189, 8.675, 12.721], [0.624, 1.43, 13.887]]}, "structure_after_r2SCAN": {"cell_angstrom": [10.5, 10.5, 29.0], "elements": "Si O O O O Si O Si O O O O O O O O Si O O O O Si Si O Si Si Si Si O O O O O O O O O Si O O O Si Si O O O Si O Si Si Si Si O O Si O O O O O O O Si Si O O Si Si O Si O O O O O O O Hf O O O O O O Hf Hf Hf Hf Hf Hf Hf O O Hf Hf Hf Hf Hf Hf Hf Hf Hf Hf O O O O O Hf O O O Hf O O Hf O O O O O O O O O O O O O Hf O O Hf O O O O O Hf O O O O O Ce Ga Ce O O Ce O Ga O O O O O O O Ga O O Ce O Ga O", "tags": "0000011001100101111111111000100010000001101111100111010010010100111111102211121211121211122221211111122122122111212211122212221222112222111221121111111111111111111111", "positions_angstrom": [[9.438, 1.567, 7.273], [3.667, 6.087, 7.433], [10.252, 8.343, 5.653], [7.912, 2.169, 7.426], [0.241, 3.894, 8.554], [9.905, 0.077, 9.837], [3.859, 8.074, 13.548], [0.986, 3.529, 7.181], [6.335, 0.138, 7.188], [1.709, 7.442, 11.488], [8.247, 0.144, 9.884], [3.45, 8.221, 8.956], [4.907, 9.695, 5.296], [10.22, 3.075, 12.434], [9.073, 8.654, 8.152], [0.522, 8.116, 18.105], [5.196, 0.607, 15.178], [5.946, 0.574, 11.312], [0.79, 5.244, 10.707], [5.572, 7.607, 20.235], [10.166, 8.934, 10.152], [6.368, 7.029, 10.656], [7.612, 0.599, 11.282], [3.887, 1.198, 9.96], [10.131, 4.931, 9.643], [6.342, 1.71, 7.543], [2.511, 9.424, 8.366], [1.383, 8.343, 5.856], [1.247, 5.686, 13.378], [2.467, 2.821, 7.303], [5.47, 8.047, 7.236], [5.261, 2.635, 6.727], [1.978, 1.841, 11.536], [9.355, 0.16, 6.493], [1.267, 4.969, 6.507], [10.402, 2.577, 6.417], [9.43, 6.233, 8.893], [3.481, 10.419, 5.708], [10.253, 1.352, 8.667], [1.821, 10.322, 9.548], [5.5, 6.605, 9.34], [2.72, 5.62, 6.186], [2.639, 0.609, 10.735], [8.908, 4.276, 10.496], [6.086, 2.046, 9.11], [5.663, 8.279, 11.422], [0.558, 1.699, 12.301], [7.583, 8.795, 5.908], [6.082, 9.27, 6.372], [5.256, 1.878, 10.457], [4.719, 5.198, 15.266], [9.184, 7.771, 9.463], [2.229, 6.995, 5.422], [10.323, 0.664, 11.299], [9.071, 9.065, 6.564], [2.196, 9.582, 5.137], [8.222, 1.484, 14.381], [1.453, 8.596, 7.462], [3.56, 4.339, 5.52], [7.842, 7.616, 10.323], [3.37, 10.364, 7.348], [1.358, 8.701, 14.407], [4.518, 7.212, 8.245], [3.714, 2.834, 6.206], [7.915, 2.138, 11.549], [5.688, 4.846, 19.765], [7.95, -0.093, 14.082], [1.788, 5.854, 11.847], [2.066, -0.524, 16.716], [8.725, 3.496, 11.887], [3.077, 9.973, 11.835], [3.457, 1.497, 5.277], [0.337, 8.933, 21.889], [3.841, 1.159, 22.097], [2.187, 5.177, 20.1], [3.918, 2.582, 18.153], [5.645, 2.418, 20.233], [7.34, -0.313, 23.478], [7.289, 1.751, 18.112], [7.336, 8.932, 21.89], [3.931, 0.017, 14.388], [0.318, 5.475, 18.518], [2.076, 2.624, 20.156], [5.588, 6.094, 23.908], [9.189, 1.387, 18.516], [3.839, -0.315, 23.476], [10.019, 2.233, 15.166], [7.358, 8.655, 19.704], [4.024, 8.943, 19.776], [2.088, 7.524, 22.373], [9.089, 2.277, 22.393], [9.087, 3.651, 23.862], [2.09, 0.837, 23.913], [9.472, 4.837, 17.131], [5.589, 7.524, 22.373], [0.109, 9.022, 19.771], [0.55, 3.947, 19.878], [4.914, 9.497, 12.688], [6.943, 3.494, 14.703], [3.849, 3.933, 19.706], [5.424, 1.202, 18.534], [7.338, 4.943, 23.488], [3.838, 4.944, 23.487], [5.941, 4.584, 16.221], [9.088, 6.092, 23.908], [5.587, 8.898, 23.84], [8.04, 4.69, 18.548], [2.086, 3.651, 23.862], [5.589, 2.275, 22.394], [8.785, -0.488, 19.188], [0.477, 3.971, 15.724], [2.084, 7.975, 20.167], [0.338, 4.943, 23.486], [5.567, 2.104, 14.871], [3.836, 3.683, 21.908], [0.339, -0.313, 23.476], [0.575, 0.415, 19.256], [3.3, 4.483, 15.307], [3.474, 0.216, 19.124], [0.337, 3.685, 21.906], [5.588, 3.652, 23.862], [7.339, 3.685, 21.907], [5.094, 0.178, 16.718], [0.339, 1.162, 22.098], [9.091, 8.896, 23.841], [2.087, 6.093, 23.906], [8.492, 3.46, 15.964], [3.838, 6.407, 22.091], [0.337, 6.406, 22.09], [9.089, 7.522, 22.373], [10.098, 1.009, 16.673], [9.017, 2.646, 20.232], [2.09, 2.276, 22.393], [9.089, 0.836, 23.915], [7.338, 6.406, 22.09], [7.34, 1.161, 22.099], [0.109, 2.94, 18.204], [8.79, 9.404, 14.963], [2.063, 6.576, 18.48], [5.591, 0.836, 23.915], [2.089, 8.898, 23.841], [7.154, 7.702, 18.006], [9.108, 7.722, 20.308], [3.834, 8.932, 21.888], [2.02, 1.282, 17.944], [1.68, 5.236, 15.071], [3.354, 8.585, 15.795], [8.035, 10.11, 12.49], [3.749, 7.929, 18.076], [5.751, 6.178, 17.993], [5.131, 3.064, 11.466], [7.222, 3.684, 19.908], [4.74, 6.748, 15.784], [3.691, 5.314, 18.174], [5.432, 4.796, 13.85], [5.849, -0.465, 19.561], [8.02, 4.134, 13.168], [6.312, -0.37, 14.319], [1.812, 6.728, 16.302], [4.941, 4.78, 12.028], [6.398, 5.722, 11.542], [9.375, 6.51, 16.133], [10.389, 8.342, 15.961], [3.262, 5.261, 11.675], [2.154, 8.496, 12.803], [0.648, 1.223, 13.832]]}, "run_times": ["melt and quench of 2 cells with the learned potential PET-MAD, 64 runs (166 atoms): 2,570 to 5,156 s each on 4 vCPUs (AMD EPYC, Intel Xeon).", "r²SCAN relaxation, 128 runs (166 atoms): 388 to 4,850 s each on 16 vCPUs (AMD EPYC, Intel Xeon).", "HSE06 single point, 4 runs (166 atoms): 879 to 1,239 s each on 16 vCPUs (AMD EPYC, Intel Xeon)."]}